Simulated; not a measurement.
{"formula": "Ta2Ni", "space_group": "I4/mcm", "property": "electron–phonon coupling and superconductivity", "method": {"name": "Harmonic phonons and their coupling to the electrons by linear response in PBEsol, with spin–orbit coupling, and then the isotropic Eliashberg equations, with an assumed μ* of 0.13, the conventional value (arXiv:cond-mat/9604124), which we take at the phonons' root mean square energy", "program": "dft", "known_error": "In our tests on 11 heavy superconductors it gave 0.4 to 3.4 times the measured transition temperatures, and typically 0.8 times."}, "notes": ["The mesh of phonons stands for a supercell 14 Å wide. The electrons' smearing of 0.4 eV, with which the phonons were calculated, can hide a weak charge-density wave. For the sums over the Fermi surface, the phonons and their coupling were interpolated onto a much denser mesh.", "Spin fluctuations are left out, and if they are strong here they would lower the transition, or remove it.", "In our test, V and two compounds of Ni got three to five times their measured transitions, and other crystals that are rich in V, Cr or Ni may too.", "Our own script gets the gap at 0 K, which is Δ and not 2Δ, from the isotropic transition by Mitrović's fit, the coherence length from that gap, and the penetration depth from λ and the plasma energy, as means over directions for a crystal without defects.", "It's in PBEsol since the DFT code's linear response in r²SCAN doesn't take spin–orbit coupling."], "caution": "Some of these results are doubtful; see the notes after them.", "structure": {"cell": {"a": 6.189, "c": 4.842}, "sites": [["Ta", "8h", 0.159, 0.659, 0], ["Ni", "4a", 0, 0, 0.25]], "relaxed_in": "r²SCAN", "starting_structure": "a measured one from the Crystallography Open Database"}, "values": {"electron_phonon_coupling_lambda": 0.62, "lambda_by_the_element_that_moves": {"Ta": 0.51, "Ni": 0.12}, "three_lowest_branches_share_of_lambda_percent": 32, "most_strongly_coupled_share_of_the_zone_that_gives_half_of_lambda_percent": 46, "superconducting_temperature_K": 2.8, "superconducting_temperature_at_other_mu_star_K": {"0.10": 4.0, "0.16": 1.8}, "superconducting_temperature_anisotropic_K": 3.0, "superconducting_temperature_by_mcmillans_formula_K": 3.1, "superconducting_temperature_by_allen_and_dynes_formula_K": 3.2, "superconducting_gap_meV": 0.43, "gap_spread_percent": 42, "london_penetration_depth_nm": 68, "coherence_length_nm": 82, "sommerfeld_coefficient_with_phonon_enhancement_mJ_per_K2_per_mol_of_formula_units": 12, "states_of_both_spins_at_fermi_level_per_eV_per_atom": 1.08, "plasma_energy_eV": 3.7, "root_mean_square_fermi_speed_1e6_m_per_s": 0.27, "coupling_weighted_logarithmic_mean_phonon_energy_meV": 14, "coupling_weighted_root_mean_square_phonon_energy_meV": 17, "lambda_times_mean_square_phonon_energy_meV2": 190, "phonon_energy_below_which_half_of_lambda_lies_meV": 14, "highest_phonon_energy_meV": 43}, "measured": ["Measured: superconducting temperature 0.9 K (C16)."], "ground_state": {"method": "r²SCAN", "program": "dft", "energy_above_hull_meV_per_atom": 0, "magnetic_order": "none"}, "notes_on_the_results": {"notes": ["The values aren't for the structure given, but for the one to which it relaxes again in PBEsol without spin–orbit coupling, where its volume is 1.6% smaller.", "The density of states is averaged over much less than 0.1 eV, and a mean over that range differs from it.", "The anisotropic transition temperature is from equations that let the gap vary over the Fermi surface, and follow the density of states away from the Fermi level. At a quarter of that temperature, the middle 90% of the states at the Fermi level have gaps of 0.34 to 0.53 meV, a spread of 42% of their mean.", "With an eighth of the points on the mesh for the Fermi surface, λ comes out 6% lower, and the transition 0.6 K lower. That is usually mostly the coarser mesh's own error, and no error bar. The full mesh's density of states is within 3% of the converged one. There were 2 runs, in which the phonons' mesh, the k-points and the Fermi surface's mesh stood for supercells of the following widths. At 14, 29 and 87 Å, the Fermi surface wasn't well resolved, and λ was 0.67. The run at 14, 29 and 115 Å gave this result. The phonons' own mesh wasn't refined. The phonons were calculated directly at none of the wavevectors that would double the primitive cell, so an instability there could be missed."]}, "run_times": {"this_property": ["PBEsol single point, 2 runs (6 atoms): 5 s (96 k-points) and 8 s (10×10×10 k-mesh) on 4 vCPUs (AMD EPYC).", "PBEsol relaxation (6 atoms, 8×8×8 k-mesh, 6 steps): 9 s on 4 vCPUs (AMD EPYC).", "PBEsol+SOC DFPT electron–phonon coupling with its ground state, Boltzmann resistivity and Eliashberg equations, 2 runs (6 atoms, 6×6×6 k-mesh, 3×3×3 q-mesh): 2.1 h (24×24×24 fine k- and q-mesh) and 2.1 h (18×18×18 fine k- and q-mesh) on 60 vCPUs (AMD EPYC).", "Together these used 253 vCPU-hours."]}}